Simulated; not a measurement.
{"formula": "C5H9ErN2O8", "space_group": "C222_1", "property": "refractive index and optical absorption", "method": {"name": "r²SCAN+rVV10 by independent particles, moved to HSE06's gap, without excitons, local fields, phonons or spin–orbit coupling", "program": "our DFT code"}, "notes": ["The 4f electrons of Er are held in the core, so every transition from or to them is missing, and the real crystal can absorb light below these onsets.", "The onsets share the error of HSE06's gap. In our tests on 19 crystals other than halides to which it gave over 6 eV, HSE06 missed the measured gap, mostly an edge of absorption, by 0.65 eV on average, and was usually too narrow.", "Coordinates of k are in the reciprocal axes of the conventional cell.", "The remaining notes are on the crystal's structure and ground state.", "Er is calculated as trivalent, with its 4f electrons held in the core, so their moment and levels are left out. Its PAW file is pslibrary's, regenerated with an added f projector that was set by agreement with VASP.", "The gap in r²SCAN+rVV10 is usually too narrow, but the 4f levels that are left out, above all Pr's and Tb's, can really lie inside a wide gap, and make the real one narrower still."], "structure": {"cell": {"a": 6.579, "b": 18.25, "c": 8.317}, "sites": [["N", "8c", 0.1413, 0.0603, 0.1664], ["H", "4a", 0.7463, 0, 0], ["H", "4b", 0, 0.1532, 0.25], ["H", "4b", 0, 0.8117, 0.25], ["H", "8c", 0.16, 0.0048, 0.1725], ["H", "8c", 0.2034, 0.2092, 0.4449], ["H", "8c", 0.2388, 0.0913, 0.0997], ["Er", "4b", 0, 0.3567, 0.25], ["C", "4a", 0.5785, 0, 0], ["C", "4b", 0, 0.0935, 0.25], ["C", "4b", 0, 0.872, 0.25], ["C", "8c", 0.2322, 0.2558, 0.5265], ["O", "8c", 0.0128, 0.4492, 0.429], ["O", "8c", 0.1664, 0.0959, 0.727], ["O", "8c", 0.1735, 0.318, 0.4821], ["O", "8c", 0.1777, 0.2566, 0.1567]], "relaxed_in": "r²SCAN+rVV10", "starting_structure": "a measured one from the Crystallography Open Database"}, "values": {"refractive_index_at_long_wavelengths": 1.59, "electronic_permittivity": 2.54, "refractive_index_at_589_nm": 1.61, "refractive_index_at_589_nm_by_polarisation": {"along a": 1.62, "along b": 1.64, "along c": 1.58}, "birefringence_at_long_wavelengths": 0.059, "birefringence_at_589_nm": 0.061, "abbe_number": 51, "onset_of_direct_absorption_at_1_per_μm_eV": 6.43, "onset_above_band_gap_eV": 0.09, "onset_of_direct_absorption_at_10_per_μm_eV": 6.78, "direct_absorption_at_589_nm_per_μm": 0, "efficiency_of_an_ideal_solar_cell_0.5_μm_thick_by_direct_absorption_percent": 0.0}, "ground_state": {"method": "r²SCAN+rVV10", "program": "our DFT code", "energy_above_hull_meV_per_atom": 123, "magnetic_order_without_4f_moments": "none"}, "notes_on_the_results": {"notes": ["Every transition is moved up by 1.32 eV, which makes the least direct gap 6.41 eV, as in HSE06. The band gap in HSE06 is 6.34 eV, and without phonons nothing is absorbed between the two.", "The transition across r²SCAN+rVV10's least direct gap, at the zone-boundary point k = (0.5, 0.5, 0), is forbidden or nearly so: its Kane energy 2|p|²/m is under 0.01 eV. The first transition at that point whose mean Kane energy is 1 eV or more lies 0.71 eV higher.", "Some polarisation reaches 1 per μm at 6.41 eV, and at 6.57 eV all of them do, a spread of 0.15 eV. By axis, it is first reached at 6.57 eV along a, 6.57 eV along b and 6.41 eV along c.", "Up to 13 eV, the mean ε₂, smoothed, has peaks of 2.8 at 7.2 eV, 2.8 at 7.8 eV and 2.8 at 11.3 eV."], "on_the_method": {"known_error": "We have no test with 4f electrons held in the core, and in our tests on 54 other crystals with direct gaps over 1.2 eV, it missed the refractive index measured below the gap by 3% on average."}}, "run_times": {"this_property": ["Our DFT code, HSE06 single point with band energies (50 atoms, 15 k-points, bands at 5 k-points): 3.3 min on 16 vCPUs (AMD EPYC).", "Our DFT code, r²SCAN+rVV10 single point with independent-particle optics, 2 runs (50 atoms, 48 k-points): 38 s (1 k-point for the optics, 92 empty bands) and 4.6 min (131 empty bands) on 16 vCPUs (AMD EPYC).", "Together these used 2.3 vCPU-hours."]}}